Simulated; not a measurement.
{"formula": "PbHfO3", "space_group": "Pbam", "property": "the electronic and static permittivities, Born charges and optical vibrations at Γ", "method": {"name": "the dielectric response, starting from the crystal as relaxed in RPBE", "program": "our DFT code", "run_in": "RPBE", "as_run": ["Our DFT code calculated the response to a field and the vibrations at Γ by perturbation theory in RPBE, for the relaxed crystal."], "by_quantity": ["birefringence: RPBE, of the electrons alone, at long wavelengths; in size", "refractive index: RPBE, of the electrons alone, at long wavelengths"], "in_general": "Perturbation theory gives the electronic permittivity and, except in most magnets, the Born charges. Where it can't take the ground state's functional, another stands in. Harmonic vibrations give the ions' part. Against measurements, r²SCAN's electronic permittivity was typically 5% off (HSE06's 2%), at worst 31% high or 66% low, and the top frequency 3%. Across 120 crystals, r²SCAN's static permittivity was typically 4% off below 20, and 21% above. Our DFT code gives the electrons' response and force constants. A repeat uses VASP. Our own scripts take slopes where runs give only forces or Berry phases, impose symmetry and sum rules, find the modes, and apply Gonze and Lee's formulas."}, "notes": ["Our DFT code calculated the response to a field and the vibrations at Γ by perturbation theory in RPBE, for the relaxed crystal."], "values": {"electronic_permittivity": 5.87, "static_permittivity": 139.1, "refractive_index": 2.422, "birefringence": 0.057, "lowest_optical_vibration_at_Γ_in_cm⁻¹": 21, "highest_vibration_at_Γ_without_the_longitudinal_shift_in_cm⁻¹": 749, "highest_vibration_at_Γ_with_the_longitudinal_shift_in_cm⁻¹": 749}, "structure": {"cell": {"a": 6.001, "b": 11.911, "c": 8.338}, "sites": [["Pb", "4g", 0.1978, 0.1334, 0], ["Pb", "4h", 0.1905, 0.1275, 0.5], ["Hf", "8i", 0.2389, 0.3774, 0.2503], ["O", "4e", 0, 0, 0.288], ["O", "4f", 0, 0.5, 0.2667], ["O", "4g", 0.2103, 0.8976, 0], ["O", "4h", 0.2292, 0.8485, 0.5], ["O", "8i", 0.0264, 0.2411, 0.225]], "relaxed_in": "RPBE", "starting_structure": "a measured one from the Crystallography Open Database"}, "notes_on_the_results": {"notes": ["Electronic permittivity ε∞, with the ions held: 5.70 along a, 5.98 along b and 5.91 along c, with a mean of 5.87. Well below the gap and above the vibrations, the mean gives a refractive index of 2.422, and the birefringence is 0.057.", "Born charges in e, as means over directions, with their range over an element's sites: Pb +3.39 to +3.50, Hf +5.64, O −3.11 to −3.01.", "Static permittivity, with the ions free and the cell held: 47.9 along a, 201 along b and 168 along c, with a mean of 139. Of the 133 that the ions add to the mean, 44.5 comes from the vibration at 43 cm⁻¹ (kinetic energy 47% Pb, 31% O and 22% Hf) and 39.7 from that at 36 cm⁻¹ (72% Pb and 19% O). The lowest vibration that adds 0.1 or more is at 35 cm⁻¹ (77% Pb and 22% O), and adds 0.63. The polar vibrations' mean frequency, weighted by what each adds and taken over inverse squares, is 46 cm⁻¹.", "Optical vibrations at Γ, without the longitudinal shift, run from 21 to 749 cm⁻¹, and number 117. The lowest one's kinetic energy is 84% Pb, and the highest one's 100% O. With the field that a long polar wave brings, the polar vibrations reach 728 cm⁻¹ at most, so the highest frequency is still the 749 of one that isn't polar."]}, "run_times": {"this_calculation": ["Our DFT code, RPBE DFPT Γ-point phonons, permittivity and Born charges with their ground state (40 atoms, 36 k-points, 144-point k-mesh for the field's response in a reduced basis): 50 min on 16 vCPUs (AMD EPYC)."]}}